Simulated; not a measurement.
{"formula": "Sr2MnO3S", "space_group": "P4/nmm", "property": "relaxed structure and formation energy", "method": {"name": "r²SCAN", "program": "dft", "known_error": "On oxides and halides in our tests, it missed measured formation enthalpies by 0.07 eV per atom and volumes by 1% on average. Its competing phases and elements may have used any of our builds. Put on one zero, their energies agreed within 0.13 meV per atom in nine of ten, but about one magnetic run in fifty ended in another state."}, "notes": ["A learned potential took the relaxation's first steps, and DFT finished it. No distortion of lower symmetry was looked for, except any that an order of spins or orbitals brings, so the crystal may be unstable against one.", "The hull is built from a list of measured and predicted phases of these elements, in the same method. Most of those were relaxed by a learned potential and then loosely by DFT, which in a few left the potential's cell as it was.", "In our tests the cohesive energies of 22 transition metals missed by 0.4 eV per atom on average, and a compound carries its elements' errors in proportion.", "The states at the Fermi level are averaged over about 0.1 eV.", "A label such as Sr1 counts that element's sites, in the structure's order.", "Our list of phases has no other structure of this formula, so none was compared.", "The relaxed crystal is itself among the listed phases, one from the Materials Project.", "Without a U, r²SCAN can turn an insulating oxide or halide with moments into a metal.", "r²SCAN can give a metal moments that are too large, or that the real one lacks, and can choose the wrong order."], "values": {"formation_energy_eV_per_atom": -2.462, "energy_above_hull_meV_per_atom": 121, "cohesive_energy_eV_per_atom": 5.08, "band_gap_eV": 0.0, "states_at_fermi_level_per_eV_per_atom": 0.14, "unenhanced_sommerfeld_coefficient_mJ_per_K2_per_mol_of_atoms": 0.33, "density_g_per_cm3": 4.92, "volume_Å3_per_atom": 14.96, "magnetic_order": "antiferromagnetic", "kind_of_order_is_decided_in_this_method": true, "net_moment_μB_per_formula_unit": 0.0, "dimensions_of_bonding": 3, "is_polar": false, "nearest_neighbours_Å": {"Mn–O": 1.88, "Mn–S": 2.48, "Sr–O": 2.48}, "neighbours": {"Sr1": "9 O (1 at 2.48, 4 at 2.61 and 4 at 2.78 Å)", "Sr2": "4 O at 2.70 Å and 5 S (4 at 2.84 and 1 at 3.18 Å)", "Mn": "5 O (1 at 1.88 and 4 at 1.96 Å) and 1 S at 2.48 Å [MnO₅S octahedron]", "O1": "1 Mn at 1.88 Å and 5 Sr (1 at 2.48 and 4 at 2.78 Å)", "O2": "2 Mn at 1.96 Å (177° apart) and 4 Sr (2 at 2.61 and 2 at 2.70 Å)", "S": "1 Mn at 2.48 Å and 5 Sr (4 at 2.84 and 1 at 3.18 Å)"}, "shortest_distances_of_other_pairs_Å": {"Sr–Mn": 3.24, "Sr–Sr": 3.57, "Mn–Mn": 3.93}, "lowest_mixture_of_other_formulas": [{"formula": "SrMnO3", "space_group": "C222_1", "share_of_atoms": 0.714, "formation_energy_eV_per_atom": -2.631, "structure_is_from": "the Materials Project"}, {"formula": "SrS", "space_group": "Fm-3m", "share_of_atoms": 0.286, "formation_energy_eV_per_atom": -2.464, "structure_is_from": "the Materials Project"}], "energy_above_that_mixture_meV_per_atom": 121}, "structure": {"origin_choice": 2, "cell": {"a": 3.928, "c": 13.573}, "sites": [["Sr", "2c", 0.25, 0.25, 0.0985], ["Sr", "2c", 0.25, 0.25, 0.3613], ["Mn", "2c", 0.25, 0.25, 0.7779], ["O", "2c", 0.25, 0.25, 0.9161], ["O", "4f", 0.75, 0.25, 0.2253], ["S", "2c", 0.25, 0.25, 0.5953]], "relaxed_in": "r²SCAN", "before_relaxation": {"source": "a calculated one from the Alexandria database", "space_group": "P4/nmm", "origin_choice": 2, "cell": {"a": 4.012, "c": 13.655}, "sites": [["Sr", "2c", 0.25, 0.25, 0.0993], ["Sr", "2c", 0.25, 0.25, 0.3598], ["Mn", "2c", 0.25, 0.25, 0.778], ["O", "2c", 0.25, 0.25, 0.9184], ["O", "4f", 0.75, 0.25, 0.228], ["S", "2c", 0.25, 0.25, 0.5903]]}}, "notes_on_the_results": {"notes": ["Through its 9 O, Sr1 shares faces with 5 Sr and 4 Mn, edges with 4 Sr, and corners with 8 Sr and 1 Mn. Through its 4 O and 5 S, Sr2 shares faces with 5 Sr and 4 Mn, edges with 4 Sr, and corners with 8 Sr and 1 Mn. Through its 5 O and 1 S, Mn shares faces with 8 Sr, and corners with 2 Sr and 4 Mn (Mn–O–Mn 177°).", "The formation energy is relative to fcc Sr (ferromagnetic in r²SCAN, unlike the real metal; the moments lower that metal by about 8 meV per Sr atom), antiferromagnetic δ-Mn (lower in r²SCAN than its usual form), O₂ molecules and orthorhombic S₈.", "In its magnetic order, a distortion strains the crystal by up to 0.8%, which is averaged out in the structure that is given. Before that averaging, Mn has 5 O (1 at 1.88, 2 at 1.95 and 2 at 1.98 Å).", "It has no gap, as the valence and conduction bands overlap, by at least 0.24 eV."]}, "run_times": {"relaxation_and_ground_state": ["The learned potential PET-OMat, first guess at the structure, which DFT may not use (14 atoms): 8 s on 4 vCPUs (AMD EPYC).", "r²SCAN single point, 9 runs (14 atoms): from 12 s (50 k-points, spin-polarised) to 27 s (243 k-points, spin-polarised, light settings) on 4 vCPUs (AMD EPYC), summing to 2.6 min.", "r²SCAN single point, 11 runs (spin-polarised): from 8 s (28 atoms, 98 k-points, light settings) to 40 s (28 atoms, 256 k-points) on 16 vCPUs (AMD EPYC), summing to 2.8 min.", "r²SCAN relaxation, 3 runs (spin-polarised): from 14 s (14 atoms, 196 k-points, 7 steps) to 30 s (28 atoms, 120 k-points, 5 steps) on 16 vCPUs (AMD EPYC), summing to 72 s.", "r²SCAN single point with band energies, 3 runs (28 atoms, 256 k-points, spin-polarised): from 36 s (bands at 13 k-points) to 1.8 min (bands at 178 k-points) on 16 vCPUs (AMD EPYC), summing to 3.2 min.", "Together these used 2.1 vCPU-hours."]}}